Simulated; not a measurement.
{"formula": "TaAsO4", "space_group": "P-1", "property": "electric field gradients and quadrupole couplings", "method": {"name": "r²SCAN", "program": "dft", "known_error": "In our tests on 74 crystals, 83 quadrupole couplings of various elements lay typically 10% from the measured ones, and within 25% four times in five, though small ones can be far off."}, "notes": ["The gradients are for atoms at rest. Vzz is the tensor's principal value of largest size. A coupling is the size of eQVzz/h, for the isotope's tabulated quadrupole moment Q (Stone, IAEA, INDC(NDS)-0833, 2021). A site's number counts its element's sites in the structure's order.", "Spin–orbit coupling is left out, which can move the gradients at and beside Ta. In our tests it moved some heavy elements' by next to nothing, and Bi's in Bi₂Se₃ by over half.", "The remaining notes are on the crystal's structure and ground state.", "In a wide-gap oxide of Ti, V, Nb, Ta, Mo or W, the gap in r²SCAN is typically 0 to 15% below the measured edge of absorption, by our tests."], "caution": "Some of these results are doubtful; see the notes after them.", "values": {"sites": {"Ta1": {"Vzz_1e21_V_per_m2": -27.4, "asymmetry": 0.64, "isotope": "181Ta", "quadrupole_coupling_size_MHz": 2098, "highest_NQR_line_MHz": 430}, "Ta2": {"Vzz_1e21_V_per_m2": 27.7, "asymmetry": 0.43, "isotope": "181Ta", "quadrupole_coupling_size_MHz": 2124, "highest_NQR_line_MHz": 446}, "As1": {"Vzz_1e21_V_per_m2": -29.1, "asymmetry": 0.16, "Vzz_axis": "at 40° to its shortest bond (to O)", "isotope": "75As", "quadrupole_coupling_size_MHz": 219, "highest_NQR_line_MHz": 110}, "As2": {"Vzz_1e21_V_per_m2": -26.8, "asymmetry": 0.58, "Vzz_axis": "at 48° to its shortest bond (to O)", "isotope": "75As", "quadrupole_coupling_size_MHz": 202, "highest_NQR_line_MHz": 106}, "O1": {"Vzz_1e21_V_per_m2": 9.5, "asymmetry": 0.96, "isotope": "17O", "quadrupole_coupling_size_MHz": 5.88, "highest_NQR_line_MHz": 1.57}, "O2": {"Vzz_1e21_V_per_m2": 8.54, "asymmetry": 0.5, "isotope": "17O", "quadrupole_coupling_size_MHz": 5.29, "highest_NQR_line_MHz": 1.52}, "O3": {"Vzz_1e21_V_per_m2": 2.78, "asymmetry": 0.22, "isotope": "17O", "quadrupole_coupling_size_MHz": 1.72, "highest_NQR_line_MHz": 0.51}, "O4": {"Vzz_1e21_V_per_m2": 7.12, "asymmetry": 0.83, "isotope": "17O", "quadrupole_coupling_size_MHz": 4.41, "highest_NQR_line_MHz": 1.2}, "O5": {"Vzz_1e21_V_per_m2": 2.76, "asymmetry": 0.74, "isotope": "17O", "quadrupole_coupling_size_MHz": 1.71, "highest_NQR_line_MHz": 0.472}, "O6": {"Vzz_1e21_V_per_m2": 9.38, "asymmetry": 0.22, "isotope": "17O", "quadrupole_coupling_size_MHz": 5.8, "highest_NQR_line_MHz": 1.72}, "O7": {"Vzz_1e21_V_per_m2": 1.89, "asymmetry": 0.86, "isotope": "17O", "quadrupole_coupling_size_MHz": 1.17, "highest_NQR_line_MHz": 0.317}, "O8": {"Vzz_1e21_V_per_m2": 8.57, "asymmetry": 0.27, "isotope": "17O", "quadrupole_coupling_size_MHz": 5.3, "highest_NQR_line_MHz": 1.57}}}, "structure": {"cell": {"a": 5.475, "b": 7.587, "c": 8.067, "alpha": 102.44, "beta": 91.42, "gamma": 93.42}, "sites": [["Ta", "2i", 0.2328, 0.3364, 0.2002], ["Ta", "2i", 0.2464, 0.3317, 0.6786], ["As", "2i", 0.1294, 0.8633, 0.1376], ["As", "2i", 0.2981, 0.875, 0.6684], ["O", "2i", 0.0189, 0.916, 0.8129], ["O", "2i", 0.0654, 0.8124, 0.3346], ["O", "2i", 0.0695, 0.5477, 0.7512], ["O", "2i", 0.1518, 0.2775, 0.954], ["O", "2i", 0.2684, 0.3392, 0.4534], ["O", "2i", 0.3973, 0.1006, 0.6749], ["O", "2i", 0.4462, 0.5391, 0.2115], ["O", "2i", 0.4864, 0.1609, 0.1769]], "relaxed_in": "r²SCAN", "starting_structure": "a guess, made by putting other elements into another crystal's structure, and relaxing or resizing it with learned potentials"}, "ground_state": {"method": "r²SCAN", "program": "dft", "energy_above_hull_meV_per_atom": 24, "magnetic_order": "none"}, "notes_on_the_results": {"notes": ["By Löwdin's projections, As1's p orbital along the axis of Vzz holds 0.90 electrons, and the two across it 0.56 each on average; As2's p orbital along the axis of Vzz holds 0.91 electrons, and the two across it 0.56 each on average. These counts move charge from anions to cations, so they compare only between sites with like neighbours, and to about 0.03 electron. In our tests such counts followed large changes of a gradient, but not always those of about 10%.", "Where the asymmetry is near 1, Vzz's sign and axis say little."]}, "run_times": {"this_property": ["r²SCAN single point with electric field gradients (24 atoms, 120 k-points): 17 s on 16 vCPUs (AMD EPYC).", "r²SCAN single point (24 atoms, 120 k-points): 38 s on 16 vCPUs (Intel Xeon).", "Together these used 15 vCPU-minutes."]}}